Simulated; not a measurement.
{"formula": "CeTi2O6", "space_group": "C2/c", "property": "Seebeck coefficient against doping and temperature", "of": {"carriers": "holes"}, "method": {"name": "Boltzmann equation at a constant relaxation time, on HSE06's bands with spin–orbit coupling, as our own script fitted them to its levels and r²SCAN's", "program": "The DFT code and BoltzTraP2 26.3.1", "known_error": "In our only tests with gaps over 1 eV in r²SCAN, on three oxides and TiCoSb, whose gaps reach 2.2 eV, it fell short of all 14 measured coefficients, typically by a third."}, "notes": ["BoltzTraP2 interpolated the bands from 139 k-points that symmetry leaves distinct, and misses further points near the edges by about 2 meV.", "Each mass is that of one parabolic band with as many holes and the same conductivity or Seebeck coefficient.", "The values without an axis are for grains of all orientations side by side. In so low a symmetry the axes are the conductivity's principal ones, which are found anew at each doping and temperature.", "While one sign of carrier conducts, the coefficient depends on how the relaxation time changes with energy, and not on its length. The second set of values has scattering in proportion to the density of states, which in doped crystals missed measurements by more, nearly always falling short, and sometimes had the wrong sign.", "Doping only moves the Fermi level in the static crystal's bands, which is crude at 10²¹ per cm³. Phonon drag and polarons are left out, and whether the crystal can be so doped or so heated isn't calculated.", "The remaining notes are on the crystal's structure and ground state.", "A real form can lie above another if it is made at high pressure or temperature. DFT can also misrank two forms, as r²SCAN puts rutile above anatase, and hcp Co above bcc.", "The gap in r²SCAN is typically 20 to 30% too narrow, by our tests."], "caution": "Some of these results are doubtful; see the notes after them.", "structure": {"cell": {"a": 10.556, "b": 8.559, "c": 5.164, "beta": 114.81}, "sites": [["Ce", "4e", 0, 0.1873, 0.25], ["Ti", "8f", 0.2283, 0.4188, 0.9386], ["O", "8f", 0.1358, 0.4112, 0.5344], ["O", "8f", 0.1376, 0.0469, 0.6439], ["O", "8f", 0.1389, 0.2548, 0.04]], "relaxed_in": "r²SCAN", "starting_structure": "a calculated one from the Materials Project"}, "values": {"net_doping_per_cm3": [1e+18, 1e+19, 1e+20, 1e+21], "seebeck_coefficient_microvolt_per_K": {"300 K": [709, 511, 318, 150], "600 K": [810, 611, 414, 223], "900 K": [854, 656, 458, 262]}, "seebeck_coefficient_with_scattering_by_density_of_states_microvolt_per_K": {"300 K": [617, 419, 227, 81], "600 K": [737, 539, 343, 161], "900 K": [798, 600, 402, 210]}, "seebeck_coefficient_by_axis_microvolt_per_K": {"best conducting": {"300 K": [710, 512, 318, 150], "600 K": [804, 606, 408, 216], "900 K": [847, 649, 451, 254]}, "second": {"300 K": [724, 526, 333, 164], "600 K": [820, 622, 424, 230], "900 K": [858, 660, 461, 264]}, "third": {"300 K": [692, 495, 300, 134], "600 K": [812, 614, 417, 231], "900 K": [866, 667, 469, 275]}}, "conductivity_over_relaxation_time_1e18_per_ohm_m_s": {"300 K": [0.0078, 0.077, 0.75, 6.2], "600 K": [0.0054, 0.054, 0.53, 4.9], "900 K": [0.0042, 0.042, 0.42, 4.0]}, "conductivity_over_relaxation_time_by_axis_1e18_per_ohm_m_s": {"best conducting": {"300 K": [0.013, 0.13, 1.2, 10], "600 K": [0.0086, 0.086, 0.86, 7.9], "900 K": [0.0066, 0.066, 0.65, 6.2]}, "second": {"300 K": [0.0053, 0.053, 0.52, 4.6], "600 K": [0.0041, 0.041, 0.41, 3.9], "900 K": [0.0033, 0.033, 0.33, 3.2]}, "third": {"300 K": [0.0052, 0.052, 0.5, 3.8], "600 K": [0.0034, 0.034, 0.33, 3.1], "900 K": [0.0027, 0.027, 0.27, 2.6]}}, "fermi_level_below_the_valence_band_top_eV": {"300 K": [-0.15, -0.09, -0.03, 0.05], "600 K": [-0.37, -0.25, -0.13, 0.0], "900 K": [-0.61, -0.43, -0.25, -0.06]}, "conductivity_mass_in_electron_masses": {"300 K": [3.6, 3.6, 3.7, 4.5], "600 K": [5.2, 5.3, 5.3, 5.7], "900 K": [6.7, 6.7, 6.7, 7.1]}, "seebeck_mass_in_electron_masses": {"300 K": [5.3, 5.3, 5.4, 6.1], "600 K": [5.8, 5.8, 5.8, 5.8], "900 K": [5.4, 5.4, 5.4, 5.4]}, "highest_power_factor_over_relaxation_time_1e10_W_per_m_K2_s": {"300 K": 14, "600 K": 24, "900 K": 27}, "doping_at_that_power_factor_per_cm3": {"300 K": 1e+21, "600 K": 1e+21, "900 K": 1e+21}, "seebeck_coefficient_at_that_power_factor_microvolt_per_K": {"300 K": 150, "600 K": 223, "900 K": 262}, "gap_of_these_bands_eV": 3.08}, "ground_state": {"method": "r²SCAN", "program": "dft", "energy_above_hull_meV_per_atom": 40, "magnetic_order": "none"}, "notes_on_the_results": {"notes": ["The bands are r²SCAN's, corrected by a fit to HSE06's own levels at 41 k-points. Near the edges the fit misses a point that is left out of it by about 6 meV, on average.", "The bands have a gap of 3.08 eV, against a gap of 1.72 eV in r²SCAN with spin–orbit coupling. HSE06 places f bands only roughly, so these results would be unreliable if the narrow f bands of Ce lay near a band edge, which this calculation doesn't tell.", "Within 0.3 eV of their top, the valence bands have maxima at a point near k = (0.47, 0, −0.02) (2 valleys), at Γ (one valley, 0.10 eV lower), at Γ (one valley, 0.11 eV lower) and at a point near k = (0.1, 0.8, −0.01) (2 valleys, 0.13 eV lower). Here k is in the reciprocal axes of the conventional cell. Valleys with a barrier of under 15 meV between them count as one.", "The highest power factor is sought among the dopings of 10¹⁷ to 10²¹ per cm³ that give the coefficient the carriers' own sign, and leave the Fermi level within 0.5 eV of the gap. At 300, 600 and 900 K it is still rising at one of those limits.", "The remaining notes are on the crystal's structure and ground state.", "Another structure of this formula, one from the Materials Project in space group C2/m, lies 35 meV per atom below the crystal."]}, "run_times": {"this_property": ["r²SCAN+SOC single point with band energies, 5 runs (18 atoms, 45 k-points): from 14 s (bands at 11 k-points) to 39 s (bands at 72 k-points) on 16 vCPUs (AMD EPYC), summing to 2.2 min.", "Gaussian-process model of a hybrid's correction to the bands, 3 runs: 2 to 3 s each on 4 vCPUs (Intel Xeon), summing to 7 s.", "HSE06+SOC single point with band energies, 3 runs (18 atoms, 24 k-points, light settings): from 12 min to 14 min (both of those: bands at 9 k-points) on 16 vCPUs (AMD EPYC), summing to 39 min.", "BoltzTraP2, band interpolation and Boltzmann transport (18 atoms, 27 bands, 139 irreducible k-points): 7 s on 4 vCPUs (Intel Xeon).", "BoltzTraP2, band interpolation and search for valleys (18 atoms, 27 bands, 139 irreducible k-points): 3 s on 4 vCPUs (Intel Xeon).", "Together these used 11 vCPU-hours."]}}